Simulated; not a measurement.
{"formula": "SbSiTe3", "space_group": "R-3", "property": "point defect", "of": {"defect": "interstitial H"}, "method": {"name": "r²SCAN+rVV10 supercell at one k-point, searched from several starting structures in PBEsol, corrected for its size, and set against HSE06's band edges", "program": "VASP 6.6.1, with our DFT code for the band edges and the permittivity, and pydefect 0.10.1 for the correction", "known_error": "Hydrogen's levels were 0.07 eV from measured ones on average in eight semiconductors; formation energies were 0.5 eV off for Schottky and Frenkel pairs, nearly all in halides, and a like calculation of neutral oxygen vacancies was 0.8 eV off."}, "notes": ["Charges from +1 to −1 were calculated, in a supercell of 50 atoms whose images lie 11.0 Å apart. There, at one mean-value k-point, away from Γ, VASP relaxed 13 defect structures with PBEsol, and then, with r²SCAN+rVV10, the best at each charge that the defect held. A relaxation stops, often at its first step in the second functional, once it is predicted to gain under 4 meV more in the first or 8 meV in the second, and that gain is counted. One that runs out of steps may have up to 50 meV left. The size correction (after Kumagai and Oba) uses a static permittivity of 11 to 45 by axis.", "H₂ is taken as no richer than at 1000 K and 1 bar, and all else is at 0 K.", "The remaining notes are on the crystal's structure and ground state.", "Without spin–orbit coupling, a narrow gap in r²SCAN+rVV10 of a compound of Sb, Te, Hg or Tl can be too wide as well as too narrow.", "With spin–orbit coupling a gap in r²SCAN+rVV10 is usually too narrow, so it needn't be nearer the real one than the gap without."], "caution": "Some of these results are doubtful; see the notes after them.", "values": {"host_band_gap_eV": 0.92, "stable_charges": [1, -1], "further_charges_may_be_stable": true, "transition_levels": [{"charges": "+1/-1", "above_valence_band_eV": 0.1, "below_conduction_band_eV": 0.82}], "formation_energy_with_fermi_level_at_valence_band_top_eV": {"+1": 1.5, "-1": 1.7}, "formation_energy_with_fermi_level_in_mid_gap_eV": 1.24, "growth_for_these_energies": {"favours_the_defect": "most", "chemical_potentials_from_elements_at_0_K_eV": {"H": -0.71}, "in_equilibrium_with": ["H₂ gas at 1000 K and 1 bar"]}}, "structure": {"cell": {"a": 7.204, "c": 21.642}, "sites": [["Sb", "6c", 0, 0, 0.1666], ["Si", "6c", 0, 0, 0.4468], ["Te", "18f", -0.0001, 0.3321, 0.5904]], "relaxed_in": "r²SCAN+rVV10", "starting_structure": "a calculated one from the Open Quantum Materials Database"}, "ground_state": {"method": "r²SCAN+rVV10", "program": "our DFT code", "energy_above_hull_meV_per_atom": 0, "magnetic_order": "none"}, "notes_on_the_results": {"notes": ["Aligned by the mean electrostatic potential, HSE06's valence-band top lies 0.14 eV below r²SCAN+rVV10's, and its conduction-band bottom 0.08 eV above r²SCAN+rVV10's, whose gap is 0.71 eV with the supercell's settings. These values leave out spin–orbit coupling, which narrows the ground state's gap by 0.22 eV. Unless it is said below, a deep level stays put while those edges move, so its depth changes by that edge's shift.", "The level (+1/−1) takes more than one electron at once, but there the charge 0 lies 0.09 eV higher by a hydrogen-like estimate, so near that a negative U isn't shown.", "At a charge of +1, it has 2 Te at 1.81 to 2.11 Å. At a charge of −1, it has 1 Si at 1.48 Å.", "The level (+1/−1) lies so near the valence-band top that the charge +1 may not be stable. Only its likeliest places were calculated, so a lower one may have been missed. Only the nearest neighbours are listed, so longer bonds may be left out."]}, "run_times": {"this_property": ["Our DFT code, r²SCAN single point, 2 runs (10 atoms): 11 s (32 k-points) and 14 s (5×5×5 k-mesh) on 4 vCPUs (Intel Xeon).", "Our DFT code, r²SCAN single point with band energies, 5 runs (10 atoms): from 12 s (4×4×4 k-mesh, bands at 4 k-points) to 41 s (81 k-points, bands at 90 k-points) on 4 vCPUs (Intel Xeon), summing to 1.7 min.", "Our DFT code, HSE06 single point with band energies (10 atoms, 4×4×4 k-mesh, bands at 2 k-points): 79 s on 16 vCPUs (AMD EPYC).", "Our DFT code, r²SCAN DFPT Γ-point phonons, permittivity and Born charges with their ground state (10 atoms, 5×5×5 k-mesh, further k-points of its own for the field's response): 8.8 min on 4 vCPUs (Intel Xeon 6975P-C).", "pydefect, finite-size charge corrections, 13 runs: 2 to 3 s each on 4 vCPUs (AMD EPYC), summing to 30 s.", "Its runs, timed or not, include those on the perfect crystal, and any on an element, but not those behind its hull of competing phases."]}}